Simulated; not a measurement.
{"formula": "Zr5Pb3Sb", "space_group": "P6_3/mcm", "property": "optical response and colour of a metal", "method": {"name": "r²SCAN", "program": "dft", "known_error": "In our tests on 21 metals, its reflectance near 633 nm missed the measured one by 4 percentage points in the median, but by 19 to 28 in copper, TiN and AuAl₂, and in an earlier test by 38 in VN."}, "notes": ["The spectrum is that of independent particles, without local fields or spin–orbit coupling. The free electrons' damping isn't calculated, but taken as 0.1 eV. The transitions between bands are smeared by 0.1 eV, and their lifetimes, which would smooth peaks and dips, are left out.", "A reflectance is a flat surface's at normal incidence, and the colour is that of its mirror reflection in daylight. They and ε are means over polarisations. The film is free-standing and has that mean ε, and the sunlight is AM1.5G. The sphere is far smaller than the wavelength, and a value for a range is a mean over photon energy. The dip is the lowest clear local minimum from 390 to 750 nm, and its place is only rough.", "The lowest plasmon is taken as the first energy at which ε₁ rises through zero with an ε₂ under 2, or under 5 if that zero is sharp. The strongest peak of energy loss can lie far higher. Over 8 eV ε₁ often grazes zero, so the plasmon can be many eV wide, and another zero could have counted. Its energy hasn't been tested against measurement."], "structure": {"cell": {"a": 8.908, "c": 6.055}, "sites": [["Zr", "4d", "1/3", "2/3", 0], ["Zr", "6g", 0.2775, 0, 0.25], ["Pb", "6g", 0.6117, 0, 0.25], ["Sb", "2b", 0, 0, 0]], "relaxed_in": "r²SCAN", "starting_structure": "a calculated one from the Open Quantum Materials Database"}, "values": {"unscreened_plasma_energy_of_free_electrons_eV": 2.69, "least_unscreened_plasma_energy_over_polarisations_eV": 2.05, "polarisation_of_plasmon_and_onset": "along c", "lowest_plasmon_eV": 15.84, "interband_onset_eV": null, "reflectance_percent": {"450 nm": 47, "550 nm": 43, "633 nm": 50, "650 nm": 52}, "permittivity_at_633_nm": {"ε1": 1.9, "ε2": 18}, "dip_in_reflectance": {"wavelength_nm": 560, "reflectance_percent": 43}, "interband_ε2": {"0.5 eV": 45, "0.75 eV": 39, "1 eV": 32, "1.25 eV": 26, "1.5 eV": 21, "2 eV": 16, "3 eV": 18, "5 eV": 12}, "colour_CIELAB": {"L*": 72, "a*": 4, "b*": -3, "C*": 5}, "sunlight_absorbed_by_an_opaque_piece_percent": 48, "daylight_through_a_10_nm_film_percent": 29, "width_of_hyperbolic_range_eV": 0.0, "absorption_of_a_small_sphere_in_water_um2_per_um3": {"400 to 700 nm": 12, "700 to 1350 nm": 5.0}, "mean_interband_ε2_from_800_to_2500_nm": 32}, "ground_state": {"method": "r²SCAN", "program": "dft", "energy_above_hull_meV_per_atom": 0, "magnetic_order": "none"}, "notes_on_the_results": {"notes": ["The free electrons' plasma energy is 2.69 eV (2.1 across c and 3.6 along c). The plasmon is given for light polarised along c, where the crystal conducts best. That polarisation's ε₁ first rises through zero at 0.65 eV, but with an ε₂ of 51 that is too damped to count as a plasmon. The lowest zero that is sharp, or has little loss, is the plasmon at 15.84 eV.", "Up to 8 eV, the mean ε₂ of the transitions between bands has a local peak of 18 at 3.0 eV. For light polarised along c, the ε₂ of the transitions between bands is already over 1 at 0.3 eV, the lowest energy that is looked at, so no onset is given. A clear window, in which it stays under 1 just above the plasmon, is looked for only where the plasmon lies under 5 eV.", "The absorption of a small sphere of it in water has no strong, clear peak between 0.5 and 5 eV, but rises to 44 μm² per μm³ by 5 eV. The sphere's plasmon needs ε₁ near −3.5 and a small ε₂.", "From 1.35 eV to 1.86 eV, ε₁ is negative for one polarisation and positive for another, and that is the widest of several such stretches. But to count as hyperbolic it has to be larger in size than ε₂ in both, and no such range is 0.05 eV wide. Within that stretch it comes nearest at 1.48 eV, where ε is 8.9 + 19i across c and −3.8 + 27i along c."]}, "run_times": {"this_property": ["r²SCAN single point with independent-particle optics (18 atoms, 175 k-points, 285 bands, k·p interpolation between the k-points): 2.7 min on 4 vCPUs (AMD EPYC)."]}}